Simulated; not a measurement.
{"formula": "LiTaO3", "space_group": "R3c", "property": "a dopant's or impurity's charge states, levels and formation energy", "of": {"defect": "Br on O's site"}, "series": ["Guests on O's site in LiTaO3 (R3c)", "Br on O's site in different crystals"], "results": {"r²SCAN": {"method": {"name": "r²SCAN supercell at one k-point, searched from several starting structures in PBEsol, corrected for its size, and set against HSE06's band edges, with the energies of the states that are stable or nearly so from a larger supercell of 190 atoms", "program": "VASP 6.6.1 for the supercells and the alignment of the band edges, and our DFT code for the host's permittivities, gap in HSE06 and competing phases, with our own scripts for the search, the relaxations and the size correction", "known_error": "As it's run here, 16 levels of single donors were 0.12 eV from measured ones on average, or 39% of their mean depth. It gave no value for 4 more, which may be the harder ones. The tests of the method as it's run here weren't blind: the calculation, and our rules for which values count, were refined after results on those cases had been seen, though nothing was fitted to them. With earlier builds and no larger supercell, a blind test missed our pass mark on 20 donors, whose depths were 0.15 eV from measured ones on average (75% of the mean depth). Formation energies were checked only for 8 interstitial 3d metals in Si, and were 0.43 eV (16%) from measured ones on average, and mostly too low.", "formation_energies": "They are VASP's, all lowered by 0.16 eV, which is our DFT code's difference from it on single points at a charge of +1, each with its own elements. That is because VASP's PAW files here are lighter. At a charge of +5 the shifted energy still lies about 0.10 eV above our DFT code's."}, "values": {"host_band_gap_in_HSE06_eV": 5.44, "stable_charges": [5, 3, 1, 0], "further_charges_may_be_stable": true, "transition_levels": [{"charges": "+5/+3", "above_valence_band_eV": 1.21, "below_conduction_band_eV": 4.23}, {"charges": "+3/+1", "above_valence_band_eV": 1.37, "below_conduction_band_eV": 4.07}, {"charges": "+1/0", "rests_on": "the carrier's orbital in the distorted cell without it, which avoids self-interaction", "above_valence_band_eV": 4.93, "below_conduction_band_eV": 0.5, "kind": "electron localised at the defect"}], "formation_energy_with_fermi_level_at_valence_band_top_eV": {"+5": -6.32, "+4": -4.61, "+3": -3.9, "+2": -2.33, "+1": -1.16, "0": 3.78}, "formation_energy_with_fermi_level_in_mid_gap_eV": 1.56, "growth_for_these_energies": {"favours_the_defect": "most", "chemical_potentials_from_elements_at_0_K_eV": {"Br": -1.73, "O": -4.2}, "in_equilibrium_with": ["solid LiBr from the Materials Project", "solid LiTa₄O₈ (structure by analogy)", "solid LiTa₃O₈ from the Materials Project"]}, "unpaired_electrons": {"+5": 0, "+3": 0, "+1": 0, "0": 1}, "capture_of_a_carrier": {"charge_before": 3, "captures": "electron", "zero_phonon_line_eV": 3.87, "relaxation_energy_eV": 2.38, "mean_phonon_energy_meV": 58, "huang_rhys_factor": 41.3, "classical_barrier_to_nonradiative_capture_eV": 0.23, "emission_peak_if_radiative_eV": 1.49, "emission_width_at_300_K_eV": 0.97}}, "bader_charges": {"method": "Bader's partition of r²SCAN's density in our DFT code, on VASP's structures and spins, in units of e. They are usually much smaller than formal charges.", "by_the_cell's_charge": {"+5": {"guest": 1.07, "atom_that_it_replaces": -1.32, "nearest_neighbours": [{"element": "Li", "count": 1, "mean_charge": 0.89, "in_the_perfect_crystal": 0.91}, {"element": "O", "count": 4, "mean_charge": -1.13, "in_the_perfect_crystal": -1.32}]}, "+3": {"guest": 0.26, "atom_that_it_replaces": -1.32, "nearest_neighbours": [{"element": "O", "count": 1, "mean_charge": -1.02, "in_the_perfect_crystal": -1.32}]}, "+1": {"guest": -0.62, "atom_that_it_replaces": -1.32, "nearest_neighbours": [{"element": "Li", "count": 2, "mean_charge": 0.9, "in_the_perfect_crystal": 0.91}, {"element": "Ta", "count": 2, "mean_charge": 2.95, "in_the_perfect_crystal": 3.05}]}}}, "second_code": {"method": "Our DFT code repeated the stable states in r²SCAN as single points on VASP's structures and spins, with its own PAW files and its own energies of the elements. It then searched each for a lower electronic state, with the spin free and the atoms held. The structures, the band edges, any change in a larger supercell and any hydrogen-like estimate are taken from the first calculation, so those aren't checked. For a localised carrier only the closed shell at its structure was repeated, since its energy is taken from that.", "levels_above_valence_band": {"(+5/+3)": {"VASP_eV": 1.21, "dft_eV": 1.24, "difference_as_percent_of_the_gap": 0.4}, "(+3/+1)": {"VASP_eV": 1.37, "dft_eV": 1.4, "difference_as_percent_of_the_gap": 0.5}, "(+1/0)": {"VASP_eV": 4.93, "dft_eV": 4.95, "difference_as_percent_of_the_gap": 0.3}}, "formation_energy_from_the_elements_in_mid_gap": {"VASP_eV": 4.19, "dft_eV": 4.03, "difference_as_percent": -3.8}, "search_by_charge": {"+5": "It found no state more than 0.05 eV lower.", "+3": "It found no state more than 0.05 eV lower.", "+1": "It found no state more than 0.05 eV lower."}}, "g0w0": {"method": "Our DFT code ran G₀W₀ from r²SCAN, without spin–orbit coupling, on the host's own cell, with a k-mesh of 3×3×3, and on the defect's closed shells, with the supercell's 80 sites and one k-point. A closed shell's quasiparticle gives the level with the atoms held, and our own code corrects that for the cell's size, taking its charge as a point. VASP's energy of the relaxation that follows is added where an electron leaves, and subtracted where one arrives. A level that takes several electrons at once is the mean of its steps. These levels weren't converged in the cell's size or checked against measurements, and a d or f level can depend strongly on the functional from which G₀W₀ starts.", "host's_gap_eV": 5.8, "levels": {"(+5/+3)": {"r²SCAN's_level_as_percent_of_HSE06's_gap": 22, "G₀W₀'s_level_above_its_valence_band_eV": 1.09, "as_percent_of_its_gap": 19, "steps": [{"from_charge": 5, "to_charge": 4, "G₀W₀'s_level_with_the_atoms_held_eV": 4.61, "r²SCAN's_relaxation_energy_eV": 2.58, "change_in_a_larger_supercell_eV": -0.15}, {"from_charge": 3, "to_charge": 4, "G₀W₀'s_level_with_the_atoms_held_eV": -0.18, "r²SCAN's_relaxation_energy_eV": 0.55, "change_in_a_larger_supercell_eV": -0.05}]}, "(+3/+1)": {"r²SCAN's_level_as_percent_of_HSE06's_gap": 25, "G₀W₀'s_level_above_its_valence_band_eV": 1.32, "as_percent_of_its_gap": 23, "steps": [{"from_charge": 3, "to_charge": 2, "G₀W₀'s_level_with_the_atoms_held_eV": 4.15, "r²SCAN's_relaxation_energy_eV": 2.38, "change_in_a_larger_supercell_eV": -0.05}, {"from_charge": 1, "to_charge": 2, "G₀W₀'s_level_with_the_atoms_held_eV": 0.23, "r²SCAN's_relaxation_energy_eV": 0.74, "change_in_a_larger_supercell_eV": -0.04}]}}}}, "HSE06": {"method": {"name": "HSE06 supercell at one k-point, with the atoms relaxed from where r²SCAN left them after a search in PBEsol, and corrected for its size, with r²SCAN's changes of energy in a larger supercell of 190 atoms", "program": "Our DFT code, after the semilocal runs in VASP 6.6.1, with our own scripts for the search, the relaxations and the size correction", "known_error": "As it's run here, 19 levels of single donors were 0.10 eV from measured ones on average, or 32% of their mean depth. It gave no value for 1 more, which may be the harder ones. The tests of the method as it's run here weren't blind: the calculation, and our rules for which values count, were refined after results on those cases had been seen, though nothing was fitted to them. With an earlier build of VASP, no larger supercell and the atoms held, a blind test missed our pass mark on 20 donors, whose depths were 0.13 eV from measured ones on average (59% of the mean depth)."}, "values": {"host_band_gap_eV": 5.43, "stable_charges": [5, 3, 1, 0], "further_charges_may_be_stable": true, "transition_levels": [{"charges": "+5/+3", "above_valence_band_eV": 1.29, "below_conduction_band_eV": 4.14}, {"charges": "+3/+1", "above_valence_band_eV": 1.47, "below_conduction_band_eV": 3.95}, {"charges": "+1/0", "above_valence_band_eV": 5.18, "below_conduction_band_eV": 0.25}]}}, "DD-RSH-CAM": {"method": {"name": "DD-RSH-CAM supercell at one k-point, with the atoms relaxed from where r²SCAN left them after a search in PBEsol, and corrected for its size, with r²SCAN's changes of energy in a larger supercell of 190 atoms", "program": "Our DFT code, after the semilocal runs in VASP 6.6.1, with our own scripts for the search, the relaxations and the size correction", "known_error": "As it's run here, 20 levels of single donors were 0.15 eV from measured ones on average, or 50% of their mean depth, and mostly too deep. The tests of the method as it's run here weren't blind: the calculation, and our rules for which values count, were refined after results on those cases had been seen, though nothing was fitted to them. With an earlier build of VASP, no larger supercell and the atoms held, a blind test missed our pass mark on 17 donors, whose depths were 0.19 eV from measured ones on average (79% of the mean depth)."}, "values": {"host_band_gap_eV": 6.54, "stable_charges": [5, 3, 1, 0], "further_charges_may_be_stable": true, "transition_levels": [{"charges": "+5/+3", "above_valence_band_eV": 2.05, "below_conduction_band_eV": 4.49}, {"charges": "+3/+1", "above_valence_band_eV": 2.24, "below_conduction_band_eV": 4.3}, {"charges": "+1/0", "above_valence_band_eV": 5.99, "below_conduction_band_eV": 0.55}]}}}, "agreement": "The functionals r²SCAN, HSE06 and DD-RSH-CAM agree that this defect can turn positive (a donor level), and that it is stable at a charge of +5, +3, +1 and 0. A level counts here however deep it is, and needn't dope the crystal. Further charges may be stable in each. Of the levels that can be compared, (+5/+3) differs most: r²SCAN, HSE06 and DD-RSH-CAM put it 22%, 24% and 31% of the way up their gaps, and differ by 9% of the gap. These results aren't independent: the hybrids start from r²SCAN's structures and spins, or from each other's, and try no other charge, and r²SCAN takes HSE06's band edges.", "formation_energy_from_the_elements_in_mid_gap": {"about": "The guest comes from its element at 0 K, and any atom that it replaces returns to its own, so no compound limits their chemical potentials. The Fermi level is in the middle of HSE06's gap, and each method has its own lowest charge there. The elements have r²SCAN's structures and magnetic orders in each method, but for weak moments and moves worth under 0.05 eV, and any change that r²SCAN found in a larger supercell is added in each. Unless it's noted otherwise, the r²SCAN and rev-vdW-DF2 values are VASP's, shifted by our DFT code's difference from it on single points in r²SCAN. The HSE06 value comes from the same code and supercells as its levels, with no dispersion forces. The rev-vdW-DF2 value comes from single points in VASP on r²SCAN's structures and spins, at each charge within 0.5 eV of the lowest in r²SCAN. HSE06's and rev-vdW-DF2's formation energies haven't been checked against measurements.", "r²SCAN": {"program": "VASP, shifted towards our DFT code", "charge": 1, "energy_eV": 4.03}, "HSE06": {"program": "our DFT code", "charge": 1, "energy_eV": 3.83, "by_charge_with_fermi_level_at_valence_band_top_eV": {"+5": -4.41, "+3": -1.83, "+1": 1.12, "0": 6.3}}, "rev-vdW-DF2": {"program": "VASP, shifted towards our DFT code", "charge": 1, "energy_eV": 4.08}, "agreement": {"on_the_sign": "they agree", "spread_eV": 0.25, "spread_as_percent_of_the_mean_size": 6}}, "explaining_quantities": {"about": "These are for the first supercell, and the charges that came out stable, except those whose energy is only an estimate. Each functional relaxes from the last one's structure, and stops once it's predicted to gain under 8 meV more (16 in r²SCAN, after its first step), so distances may be a few hundredths of an Å off its own minimum, or still the last one's. One k-point can split bonds that should be equal, by as much as 6% for a soft centre in a narrow gap, and so a splitting of that size doesn't show a real distortion. A guest's move off its site may be false too. Orbitals are Kohn–Sham ones at the supercell's one k-point, which misses the band edges, and count from that functional's own valence-band top with no correction for the cell's charge, so they aren't transition levels. The nearest atoms needn't all be bonded.", "host_band_edges_on_r²SCAN's_structure_with_the_mean_potentials_aligned": {"r²SCAN": {"valence_band_top_eV": 0.0, "conduction_band_bottom_eV": 4.33}, "HSE06": {"valence_band_top_eV": -0.72, "conduction_band_bottom_eV": 4.71}}, "host_static_permittivity_in_r²SCAN_principal_values": [34.2, 39.5, 39.5], "r²SCAN": {"moments_and_shares": "within VASP's atomic spheres", "nearest_atoms_of_the_replaced_atom_Å": {"Ta": [1.92, 2.06], "Li": [2.03, 2.27]}, "by_charge": {"+5": {"nearest_atoms_Å": {"O": [1.92, 1.93, 2.08, 2.09], "Li": [2.31]}, "guest_off_its_site_Å": 1.75, "largest_move_of_a_host_atom_Å": 1.03, "the_cell's_moment_μB": 0, "highest_filled_orbital": {"eV": 0.16, "percent_on_the_guest": 14}, "lowest_empty_orbital": {"eV": 3.51, "percent_on_the_guest": 38}}, "+3": {"nearest_atoms_Å": {"O": [1.83], "Li": [2.3, 2.69], "Ta": [2.64]}, "guest_off_its_site_Å": 0.77, "largest_move_of_a_host_atom_Å": 0.84, "the_cell's_moment_μB": 0, "highest_filled_orbital": {"eV": 0.08, "percent_on_the_guest": 6}, "lowest_empty_orbital": {"eV": 2.77, "percent_on_the_guest": 44}}, "+1": {"nearest_atoms_Å": {"Li": [2.27, 2.57], "Ta": [2.5, 2.51], "O": [2.82, 2.83]}, "guest_off_its_site_Å": 0.43, "largest_move_of_a_host_atom_Å": 0.63, "the_cell's_moment_μB": 0, "highest_filled_orbital": {"eV": 0.41, "percent_on_the_guest": 43}, "lowest_empty_orbital": {"eV": 4.43, "percent_on_the_guest": 1}}, "0": {"nearest_atoms_Å": {"Li": [2.27, 2.55], "Ta": [2.51, 2.54], "O": [2.8]}, "guest_off_its_site_Å": 0.37, "largest_move_of_a_host_atom_Å": 0.57, "percent_of_the_trapped_carrier_on_the_guest": 0}}}, "HSE06": {"moments_and_shares": "Hirshfeld's and Voronoi's, in our DFT code", "nearest_atoms_of_the_replaced_atom_Å": {"Ta": [1.91, 2.06], "Li": [2.05, 2.28]}, "by_charge": {"+5": {"nearest_atoms_Å": {"O": [1.84, 1.87, 2.11, 2.12]}, "guest_off_its_site_Å": 1.75, "largest_move_of_a_host_atom_Å": 1.02, "the_cell's_moment_μB": 0, "highest_filled_orbital": {"eV": 0.27, "percent_on_the_guest": 15}, "lowest_empty_orbital": {"eV": 5.1, "percent_on_the_guest": 27}}, "+3": {"nearest_atoms_Å": {"O": [1.8], "Li": [2.31, 2.69], "Ta": [2.64]}, "guest_off_its_site_Å": 0.78, "largest_move_of_a_host_atom_Å": 0.82, "the_cell's_moment_μB": 0, "highest_filled_orbital": {"eV": 0.12, "percent_on_the_guest": 12}, "lowest_empty_orbital": {"eV": 4.25, "percent_on_the_guest": 39}}, "+1": {"nearest_atoms_Å": {"Li": [2.25, 2.58], "Ta": [2.5, 2.52], "O": [2.8]}, "guest_off_its_site_Å": 0.46, "largest_move_of_a_host_atom_Å": 0.63, "the_cell's_moment_μB": 0, "highest_filled_orbital": {"eV": 0.53, "percent_on_the_guest": 45}, "lowest_empty_orbital": {"eV": 5.58, "percent_on_the_guest": 1}}, "0": {"nearest_atoms_Å": {"Li": [2.27, 2.55], "Ta": [2.51, 2.55], "O": [2.79]}, "guest_off_its_site_Å": 0.38, "largest_move_of_a_host_atom_Å": 0.58, "the_cell's_moment_μB": 1, "moment_on_the_guest_μB": 0.01, "highest_filled_orbital": {"eV": 3.97, "percent_on_the_guest": 1}, "lowest_empty_orbital": {"eV": 5.47, "percent_on_the_guest": 1}}}}, "DD-RSH-CAM": {"moments_and_shares": "Hirshfeld's and Voronoi's, in our DFT code", "nearest_atoms_of_the_replaced_atom_Å": {"Ta": [1.91, 2.06], "Li": [2.06, 2.28]}, "by_charge": {"+5": {"nearest_atoms_Å": {"O": [1.78, 1.8, 2.16, 2.17]}, "guest_off_its_site_Å": 1.73, "largest_move_of_a_host_atom_Å": 1.01, "the_cell's_moment_μB": 0, "highest_filled_orbital": {"eV": 0.37, "percent_on_the_guest": 18}, "lowest_empty_orbital": {"eV": 6.44, "percent_on_the_guest": 14}}, "+3": {"nearest_atoms_Å": {"O": [1.77], "Li": [2.31, 2.69], "Ta": [2.66]}, "guest_off_its_site_Å": 0.82, "largest_move_of_a_host_atom_Å": 0.82, "the_cell's_moment_μB": 0, "highest_filled_orbital": {"eV": 0.19, "percent_on_the_guest": 20}, "lowest_empty_orbital": {"eV": 5.6, "percent_on_the_guest": 37}}, "+1": {"nearest_atoms_Å": {"Li": [2.27, 2.59], "Ta": [2.49, 2.54], "O": [2.8, 2.82]}, "guest_off_its_site_Å": 0.48, "largest_move_of_a_host_atom_Å": 0.65, "the_cell's_moment_μB": 0, "highest_filled_orbital": {"eV": 0.72, "percent_on_the_guest": 50}, "lowest_empty_orbital": {"eV": 6.72, "percent_on_the_guest": 1}}, "0": {"nearest_atoms_Å": {"Li": [2.29, 2.56], "Ta": [2.52, 2.54], "O": [2.8, 2.86]}, "guest_off_its_site_Å": 0.38, "largest_move_of_a_host_atom_Å": 0.58, "the_cell's_moment_μB": 1, "moment_on_the_guest_μB": 0.01, "highest_filled_orbital": {"eV": 4.42, "percent_on_the_guest": 1}, "lowest_empty_orbital": {"eV": 6.65, "percent_on_the_guest": 1}}}}}, "structure": {"host": {"relaxed_in": "r²SCAN", "relaxed_by": "our DFT code", "cell": {"a": 5.137, "c": 13.801}, "sites": [["Li", "6a", 0, 0, 0], ["Ta", "6a", 0, 0, 0.2171], ["O", "18b", 0.0471, 0.3436, 0.286]], "starting_structure": "a measured one from the Crystallography Open Database"}, "defect_in_r²SCAN": {"supercell_vectors_Å": [[5.137, -8.898, 0.0], [-5.137, -8.898, 0.0], [-5.137, -2.966, -9.201]], "the_16_nearest_atoms_from_the_guest_by_charge_Å": {"+5": [["O", 1.55, -0.36, -1.07], ["O", -0.74, -1.41, -1.09], ["O", -1.82, -0.19, 1.01], ["O", 1.13, 1.41, 1.06], ["Li", 0.34, -0.52, 2.23], ["O", 1.16, -2.1, 1.19], ["Ta", 0.26, -0.48, -2.7], ["Li", -2.71, 1.16, -0.36], ["Ta", 0.22, 3.0, 0.24], ["O", -1.4, 2.44, 1.1], ["Li", 2.73, 1.23, -0.49], ["Ta", -2.61, -1.89, 0.18], ["Li", 0.18, -3.24, -0.43], ["Ta", 2.83, -1.91, 0.24], ["O", 1.68, 2.86, -1.15], ["O", 3.31, -0.28, 1.14]], "+3": [["O", -0.29, 1.02, -1.49], ["Li", -2.02, -0.3, 1.07], ["Ta", 1.53, -1.94, -0.93], ["Li", 1.64, 1.39, -1.61], ["O", -0.12, -1.62, -2.19], ["Ta", 1.43, 1.59, 1.75], ["O", -2.29, 1.58, 0.34], ["O", 0.37, 2.77, 0.47], ["O", -0.59, -1.43, 2.42], ["O", 0.36, -2.92, 0.22], ["O", -2.24, -1.95, 0.26], ["O", -0.19, 1.25, 2.71], ["O", 2.3, -0.4, -1.99], ["O", 2.8, 1.55, 0.23], ["Ta", -1.26, 2.93, -0.56], ["Ta", -1.26, -0.35, -3.08]], "+1": [["Li", -2.1, -0.16, 0.83], ["Ta", 1.22, -1.86, -1.13], ["Ta", 1.14, 1.63, 1.54], ["Li", 1.14, 1.44, -1.8], ["O", -0.42, -1.45, -2.38], ["O", 0.13, 2.83, 0.17], ["O", -0.84, 1.51, -2.28], ["O", -0.48, 1.34, 2.51], ["O", -0.9, -1.47, 2.34], ["O", 0.09, -2.93, -0.02], ["O", -2.54, 1.65, 0.06], ["O", 2.02, -0.31, -2.25], ["O", 2.58, 1.62, 0.06], ["O", -2.46, -1.82, 0.04], ["O", 2.07, 0.17, 2.35], ["O", 2.7, -1.73, 0.04]], "0": [["Li", -2.11, -0.07, 0.84], ["Ta", 1.09, -1.91, -1.21], ["Ta", 1.08, 1.7, 1.55], ["Li", 1.06, 1.45, -1.8], ["O", -0.53, -1.41, -2.37], ["O", 0.05, 2.87, 0.19], ["O", -0.93, 1.57, -2.25], ["O", -0.55, 1.38, 2.5], ["O", -0.96, -1.42, 2.36], ["O", 0.0, -2.95, 0.01], ["O", 1.92, -0.3, -2.29], ["O", 2.52, 1.67, 0.1], ["O", -2.52, -1.74, 0.06], ["O", -2.62, 1.69, 0.09], ["O", 2.01, 0.24, 2.39], ["O", 2.62, -1.75, 0.03]]}}}, "notes": {"on all the methods": ["Charges from +5 to −1 were calculated, in a supercell of 80 atoms whose images lie 10.3 Å apart. There, at one mean-value k-point, away from Γ, VASP relaxed 113 defect structures with PBEsol, and then, with r²SCAN, the best at each charge that the defect held. A relaxation stops, often at its first step in the second functional, once it is predicted to gain under 4 meV more in the first or 8 meV in the second (16 after its first step), and that gain is counted. One that runs out of steps may have up to 50 meV left. The size correction (after Kumagai and Oba) uses a static permittivity of 34 to 39 by axis. Of the structures in PBEsol, 32 began from random distortions, at charges of +5, +3, +2 and +1. Where PBEsol left other forms near the best there, the lowest few were relaxed in r²SCAN too. Last, six in PBEsol began from the best structure of a nearby charge. That stage found no clearly lower state that is counted. Since the first supercell's size can decide between close structures, two more of them, at charges of +5 and +3, were relaxed in r²SCAN in a larger one too. No clearly lower state came of that.", "Only the nearest neighbours are listed, so longer bonds may be left out.", "Every value leaves out spin–orbit coupling, which in r²SCAN narrows the host's gap by 0.12 eV (3%).", "The host was relaxed with its symmetry kept. On a coarser k-mesh that both codes took, VASP's gap with the supercell's PAW files differs from our DFT code's in HSE06 by −0.098 eV (−1.8%), and in DD-RSH-CAM by −0.198 eV (−3.0%). The conduction-band bottom is set by our DFT code's gap, so depths below it from VASP's cells would change by as much against VASP's own.", "DD-RSH-CAM's share of exact exchange comes from the electronic permittivity in r²SCAN, and wasn't made self-consistent. Fitted to the screening in the random-phase approximation on r²SCAN's bands, its inverse range is 1.42 Å⁻¹.", "The search can still miss a lower structure. In 91 settled defects of a random sample, twelve further random starting structures at each charge that they held lowered the least energy at some Fermi level by over 0.1 eV in 11, in r²SCAN's first supercell. The median of those falls was 0.4 eV (17% of the gap), and the largest 1.9 eV. Counting unstable charges too, 27 of 424 states fell by over 0.1 eV. This record's values include no such further random structures.", "To scale any error here, 0.1 eV is 1.8% of this crystal's gap in HSE06. The tests and other runs of ours that the methods' notes cite mostly used earlier builds of the programs."], "on r²SCAN": ["Aligned by the mean electrostatic potential, HSE06's valence-band top lies 0.72 eV below r²SCAN's, and its conduction-band bottom 0.38 eV above r²SCAN's, whose gap is 4.33 eV with the supercell's settings. Unless it is said below, a deep level stays put while those edges move, so its depth changes by that edge's shift.", "With r²SCAN, VASP also relaxed the states that are stable or nearly so in a larger supercell, of 190 atoms whose images lie 13.7 Å apart, and corrected them likewise. That changed their energies by +0.17 eV at +5, +0.01 eV at +4, −0.04 eV at +3, −0.08 eV at +2, −0.12 eV at +1 and −0.08 eV at 0 with the electron trapped. The results include those changes, while the structures and the relaxation that follows a capture are the first cell's. Any other charge takes the change of the nearest one that was repeated without a trapped carrier. Counting from the valence-band top, the first cell alone gave (+5/+3) at 1.31 eV; (+3/+1) at 1.41 eV; (+1/0) at 4.89 eV. A still larger cell might move (+5/+3) and the formation energy by up to as much again, either way.", "The level (+5/+3) takes more than one electron at once (negative U), and there the charge +4 lies 0.50 eV higher. The level (+3/+1) takes more than one electron at once (negative U), and there the charge +2 lies 0.20 eV higher. At the level (+1/0) the electron is localised on a pair of Ta that were 3.48 Å apart. Its energy is taken from the orbital that it fills, in the distorted cell with that orbital empty, since r²SCAN would spread it out, and moves with the conduction-band bottom from r²SCAN to HSE06. It isn't known whether the defect can turn negative, since no starting structure put a second electron into the first one's distortion.", "At a charge of +1, it has 2 Li at 2.27 to 2.57 Å and 2 Ta at 2.50 Å, where O had 2 Ta at 1.91 to 2.07 Å and 2 Li at 2.04 to 2.28 Å, and lies 0.4 Å off the site. At a charge of +3, it has 1 O at 1.83 Å, where O had 2 Ta at 1.91 to 2.07 Å and 2 Li at 2.04 to 2.28 Å (of which 2 Li are now 2.30 to 2.69 Å away and 2 Ta are now 2.64 to 2.76 Å away), and lies 0.8 Å off the site, and one Li atom has moved 0.8 Å away from the defect's site. At a charge of +5, it has 4 O at 1.92 to 2.09 Å and 1 Li at 2.31 Å, where O had 2 Ta at 1.91 to 2.07 Å and 2 Li at 2.04 to 2.28 Å (of which 2 Li are now 2.97 to 4.13 Å away and 2 Ta are now 2.76 to 3.02 Å away), and lies 1.7 Å off the site, and 2 Li atoms have moved 1.0 Å off their sites. At a charge of 0 the defect has the localised electron. It is shared by two Ta, which close from 3.48 to 3.19 Å and hold 34% and 30% of its orbital.", "At a charge of +3 the defect can capture an electron from the conduction-band bottom, which frees 3.87 eV. The atoms then move, by 3.8 amu^½ Å in mass-weighted distance, and give 2.38 eV to phonons, so the emission peaks at 1.49 eV. Of that relaxation, 0.39 eV is the correction for the cell's size, mostly for the ions' polarisation beyond it. The motion and its forces are only those within the cell. By the forces that set off that motion, the phonons' mean energy is 58 meV, and so the Huang–Rhys factor is 41. That makes the band 0.87 eV wide at half its height in the cold, and 0.97 eV at 300 K. The two states' parabolas cross 0.23 eV up, which is the classical barrier to capture without light. Any error in HSE06's gap passes into these energies. This capture is at the level (+3/+2), 1.57 eV above the valence-band top and 3.87 eV below the conduction-band bottom. That isn't among the levels above, since the state at a charge of +2 misses being stable by 0.20 eV where it comes nearest. In that state, with one unpaired electron and 80% of the atoms' spin on one O and one Br, it has 2 Li at 2.27 to 2.64 Å, 1 O at 2.48 Å and 2 Ta at 2.55 to 2.62 Å, where O had 2 Ta at 1.91 to 2.07 Å and 2 Li at 2.04 to 2.28 Å, and lies 0.6 Å off the site, and one Li atom has moved 0.7 Å away from the defect's site. Stiff modes rule the phonons' mean energy, so the Huang–Rhys factor is a lower bound. In our tests of an earlier version of this method in GaN, emission peaks were 0.15 to 0.9 eV too low, or 4 to 26% of its gap.", "At a charge of +5 the correction for the cell's size is 2.2 eV. It takes the charge as a point, and hasn't been tested here at so high a charge, so what rests on that state is less sure than usual. The search stops at a charge of +5, though the defect may have more electrons to lose. So a level may be missing, and the formation energy too high where the Fermi level is low. Runs beyond it were made, but some didn't settle or moved atoms too far out for this cell. At a charge of −1 the extra electrons spread widely from each of the search's usual starting structures that settled in PBEsol, whose conduction band lies too low. So four distorted starting structures were relaxed again at a k-point where that band lies 0.28 eV higher. None gave a settled structure with those electrons localised in the gap. A DX centre isn't ruled out.", "Br₂ and O₂ are taken as no richer than at 1000 K and 1 bar, and all else is at 0 K. With the Fermi level less than 1.30 eV above the valence-band top its energy is below zero, so it would form until it had pushed the Fermi level back.", "The size correction reaches 2.2 eV in the first supercell, so the energy at a charge of +5 is less sure. In such a compound of Ta, HSE06's gap may be too wide as well as too narrow, and the levels' depths err with it. The edges' error also passes into the formation energies of charged states, and of those with a shallow or localised carrier.", "The chemical potentials rest on energies at 0 K in r²SCAN, by our DFT code, of the elements, the host and any competing phases, each relaxed within its symmetry and searched for lower magnetic states in small cells. Those phases were picked from lists of known and predicted crystals by earlier calculations and learned potentials' estimates, so one may have been missed. Unmeasured cells that seem to be only the host with a little of the guest weren't counted.", "The potentials depend on a compound of which our lists have no measured structure. If it isn't really so stable, the defect would usually cost less."], "on HSE06": ["Our DFT code then relaxed the perfect cell and six of the defect's structures in HSE06, on the same lattice. The perfect cell's atoms moved by up to 0.02 Å, which gained 0.08 eV, and the defect's structures were given the same moves beforehand. The valence-band top and the gap of 5.43 eV are HSE06's by our DFT code for the crystal's own cell, whose atoms were relaxed likewise, but on a k-mesh and with its symmetry kept. That narrowed the gap by 0.01 eV.", "At each structure's end our DFT code searched for a lower electronic state, with the net spin free. The atoms were held in that search, so it can miss a state that is lower only once they have moved. For the states that count it found none more than 0.03 eV lower.", "With r²SCAN, VASP also relaxed the states that are stable or nearly so in a larger supercell, of 190 atoms whose images lie 13.7 Å apart, and corrected them likewise. That changed their energies by +0.17 eV at +5, +0.01 eV at +4, −0.04 eV at +3, −0.08 eV at +2, −0.12 eV at +1 and −0.08 eV at 0. HSE06 wasn't run in that cell, and its energies at those charges are given the same changes. A still larger cell might move a level by up to as much again, either way. Any other charge takes the change of the nearest one that was repeated without a trapped carrier. Where its own electron is spread and not trapped, that state takes the change of the one without it.", "As the Fermi level rises through the gap, the defect's charge goes from +5 to +3, then +1, then 0. (+5/+3) lies 1.29 eV above the valence-band top and 4.14 eV below the conduction-band bottom. It takes more than one electron at once (negative U), and there the charge +4 lies 0.57 eV higher. (+3/+1) lies 1.47 eV above the valence-band top and 3.95 eV below the conduction-band bottom. It takes more than one electron at once (negative U), and there the charge +2 lies 0.33 eV higher. (+1/0) lies 5.18 eV above the valence-band top and 0.25 eV below the conduction-band bottom. No negative state was found to be stable in the gap (but no starting structure put a second electron into the first one's distortion).", "Counting from the valence-band top, the study from r²SCAN's energies, in HSE06's gap of 5.44 eV on r²SCAN's structure, has (+5/+3) at 1.21 eV; (+3/+1) at 1.37 eV; (+1/0) at 4.93 eV. That study's energy at a charge of 0 isn't plain r²SCAN's, whose self-interaction tends to spread a carrier. The trapped electron's energy is taken from its orbital, as calculated in the same structure without that carrier.", "At a charge of +1, it has 2 Li at 2.25 to 2.58 Å and 2 Ta at 2.50 to 2.52 Å, where O had 2 Ta at 1.90 to 2.07 Å and 2 Li at 2.05 to 2.28 Å, and lies 0.5 Å off the site. At a charge of 0, with one unpaired electron and 65% of the atoms' spin on two Ta, it has 2 Li at 2.27 to 2.55 Å and 2 Ta at 2.51 to 2.55 Å, where O had 2 Ta at 1.90 to 2.07 Å and 2 Li at 2.05 to 2.28 Å, and lies 0.4 Å off the site. At a charge of +3, it has 1 O at 1.80 Å, where O had 2 Ta at 1.90 to 2.07 Å and 2 Li at 2.05 to 2.28 Å (of which 2 Li are now 2.31 to 2.69 Å away and 2 Ta are now 2.64 to 2.76 Å away), and lies 0.8 Å off the site, and one Li atom has moved 0.8 Å away from the defect's site. At a charge of +5, it has 4 O at 1.84 to 2.12 Å, where O had 2 Ta at 1.90 to 2.07 Å and 2 Li at 2.05 to 2.28 Å (of which 2 Li are now 3.00 to 4.15 Å away and 2 Ta are now 2.77 to 3.03 Å away), and lies 1.7 Å off the site, and 2 Li atoms have moved 1.0 Å off their sites.", "The defect's own relaxation in HSE06 gained 0.09 eV at +5, 0.12 eV at +4, 0.05 eV at +3, 0.05 eV at +2, 0.02 eV at +1 and 0.01 eV at 0. With self-interaction taken out, the study in r²SCAN traps an electron 0.50 eV from the conduction-band bottom, at a charge of 0. Methods can differ by half an eV or more on such a carrier, even on one structure.", "The following capture's numbers are only for information, and aren't settled, since one of its two states isn't counted as stable. At a charge of +3 the defect can capture an electron from the conduction-band bottom, which frees 3.62 eV. The atoms then move, by 3.6 amu^½ Å in mass-weighted distance, and give 2.51 eV to phonons, so the emission peaks at 1.11 eV. Of that relaxation, 0.40 eV is the correction for the cell's size, mostly for the ions' polarisation beyond it. The motion and its forces are only those within the cell. By the forces that set off that motion, the phonons' mean energy is 60 meV, and so the Huang–Rhys factor is 42. That makes the band 0.91 eV wide at half its height in the cold, and 1.01 eV at 300 K. The two states' parabolas cross 0.12 eV up, which is the classical barrier to capture without light. Any error in HSE06's gap passes into these energies. This capture is at the level (+3/+2), 1.81 eV above the valence-band top and 3.62 eV below the conduction-band bottom. That isn't among the levels above, since the state at a charge of +2 misses being stable by 0.33 eV where it comes nearest. In that state, with one unpaired electron and 84% of the atoms' spin on one O and one Br, it has 2 Li at 2.28 to 2.62 Å, 2 O at 2.41 to 2.77 Å and 2 Ta at 2.55 to 2.62 Å, where O had 2 Ta at 1.90 to 2.07 Å, 2 Li at 2.05 to 2.28 Å and 1 O at 2.82 Å, and lies 0.6 Å off the site, and one Li atom has moved 0.7 Å away from the defect's site.", "At a charge of +5 the correction for the cell's size is 1.0 eV. It takes the charge as a point, and hasn't been tested here at so high a charge, so what rests on that state is less sure than usual. The search stops at a charge of +5, though the defect may have more electrons to lose. So a level may be missing where the Fermi level is low. Runs beyond it were made, but some didn't settle or moved atoms too far out for this cell. At a charge of −1 the extra electrons spread widely from each of the search's usual starting structures that settled in PBEsol, whose conduction band lies too low. So four distorted starting structures were relaxed again at a k-point where that band lies 0.28 eV higher. None gave a settled structure with those electrons localised in the gap. A DX centre isn't ruled out.", "In such a compound of Ta, HSE06's gap may be too wide as well as too narrow, and the levels' depths err with it."], "on DD-RSH-CAM": ["Our DFT code then relaxed the perfect cell and six of the defect's structures in DD-RSH-CAM, on the same lattice. The perfect cell's atoms moved by up to 0.04 Å, which gained 0.30 eV, and the defect's structures were given the same moves beforehand. The valence-band top and the gap of 6.54 eV are DD-RSH-CAM's by our DFT code for the crystal's own cell, whose atoms were relaxed likewise, but on a k-mesh and with its symmetry kept. That narrowed the gap by 0.01 eV. DD-RSH-CAM's share of exact exchange falls from 100% at short range to 22% at long range, which is the inverse of the crystal's electronic permittivity, and is half way between at 0.3 Å. Where a band edge is made of d levels whose shell isn't full, DD-RSH-CAM's gap can be far too wide: by 1 to 3 eV in the monoxides from MnO to NiO (Liu et al., 2020, J. Phys.: Condens. Matter 32, 015502). In our tests it is 0.7 eV too wide in TiO₂, whose shell is empty, and in LiCoO₂, whose cobalt has no moment, it is 6.5 eV where HSE06 gives 4.2.", "At each structure's end our DFT code searched for a lower electronic state, with the net spin free. The atoms were held in that search, so it can miss a state that is lower only once they have moved. For the states that count it found none more than 0.03 eV lower.", "With r²SCAN, VASP also relaxed the states that are stable or nearly so in a larger supercell, of 190 atoms whose images lie 13.7 Å apart, and corrected them likewise. That changed their energies by +0.17 eV at +5, +0.01 eV at +4, −0.04 eV at +3, −0.08 eV at +2, −0.12 eV at +1 and −0.08 eV at 0. DD-RSH-CAM wasn't run in that cell, and its energies at those charges are given the same changes. A still larger cell might move a level by up to as much again, either way. Any other charge takes the change of the nearest one that was repeated without a trapped carrier. Where its own electron is spread and not trapped, that state takes the change of the one without it.", "As the Fermi level rises through the gap, the defect's charge goes from +5 to +3, then +1, then 0. (+5/+3) lies 2.05 eV above the valence-band top and 4.49 eV below the conduction-band bottom. It takes more than one electron at once (negative U), and there the charge +4 lies 0.34 eV higher. (+3/+1) lies 2.24 eV above the valence-band top and 4.30 eV below the conduction-band bottom. It takes more than one electron at once (negative U), and there the charge +2 lies 0.23 eV higher. (+1/0) lies 5.99 eV above the valence-band top and 0.55 eV below the conduction-band bottom. No negative state was found to be stable in the gap (but no starting structure put a second electron into the first one's distortion).", "Counting from the valence-band top, the study from r²SCAN's energies, in HSE06's gap of 5.4 eV, has (+5/+3) at 1.21 eV; (+3/+1) at 1.37 eV; (+1/0) at 4.93 eV. That puts (+5/+3) 4.23 eV, (+3/+1) 4.07 eV and (+1/0) 0.50 eV below HSE06's conduction-band bottom. That study's energy at a charge of 0 isn't plain r²SCAN's, whose self-interaction tends to spread a carrier. The trapped electron's energy is taken from its orbital, as calculated in the same structure without that carrier.", "At a charge of +1, it has 2 Li at 2.27 to 2.59 Å and 2 Ta at 2.49 to 2.54 Å, where O had 2 Ta at 1.90 to 2.06 Å and 2 Li at 2.06 to 2.29 Å, and lies 0.5 Å off the site. At a charge of 0, with one unpaired electron and 65% of the atoms' spin on two Ta, it has 2 Li at 2.29 to 2.56 Å and 2 Ta at 2.52 to 2.54 Å, where O had 2 Ta at 1.90 to 2.06 Å and 2 Li at 2.06 to 2.29 Å, and lies 0.4 Å off the site. At a charge of +3, it has 1 O at 1.77 Å, where O had 2 Ta at 1.90 to 2.06 Å and 2 Li at 2.06 to 2.29 Å (of which 2 Li are now 2.31 to 2.69 Å away and 2 Ta are now 2.66 to 2.77 Å away), and lies 0.8 Å off the site, and one Li atom has moved 0.8 Å away from the defect's site. At a charge of +5, it has 4 O at 1.78 to 2.17 Å, where O had 2 Ta at 1.90 to 2.06 Å and 2 Li at 2.06 to 2.29 Å (of which 2 Li are now 3.02 to 4.15 Å away and 2 Ta are now 2.76 to 3.03 Å away), and lies 1.7 Å off the site, and 2 Li atoms have moved 1.0 Å off their sites.", "The defect's own relaxation in DD-RSH-CAM gained 0.25 eV at +5, 0.27 eV at +4, 0.13 eV at +3, 0.16 eV at +2, 0.05 eV at +1 and 0.04 eV at 0. With self-interaction taken out, the study in r²SCAN traps an electron 0.50 eV from the conduction-band bottom, at a charge of 0. Methods can differ by half an eV or more on such a carrier, even on one structure.", "The following capture's numbers are only for information, and aren't settled, since one of its two states isn't counted as stable. At a charge of +3 the defect can capture an electron from the conduction-band bottom, which frees 4.07 eV. The atoms then move, by 3.5 amu^½ Å in mass-weighted distance, and give 2.79 eV to phonons, so the emission peaks at 1.28 eV. Of that relaxation, 0.41 eV is the correction for the cell's size, mostly for the ions' polarisation beyond it. The motion and its forces are only those within the cell. By the forces that set off that motion, the phonons' mean energy is 60 meV, and so the Huang–Rhys factor is 46. That makes the band 0.97 eV wide at half its height in the cold, and 1.06 eV at 300 K. The two states' parabolas cross 0.15 eV up, which is the classical barrier to capture without light. Any error in DD-RSH-CAM's gap passes into these energies. This capture is at the level (+3/+2), 2.47 eV above the valence-band top and 4.07 eV below the conduction-band bottom. That isn't among the levels above, since the state at a charge of +2 misses being stable by 0.23 eV where it comes nearest. In that state, with one unpaired electron and 67% of the atoms' spin on one O, it has 2 Li at 2.28 to 2.60 Å, 2 O at 2.45 to 2.77 Å and 2 Ta at 2.56 to 2.62 Å, where O had 2 Ta at 1.90 to 2.06 Å, 2 Li at 2.06 to 2.29 Å and 1 O at 2.82 Å, and lies 0.6 Å off the site.", "At a charge of +5 the correction for the cell's size is 1.0 eV. It takes the charge as a point, and hasn't been tested here at so high a charge, so what rests on that state is less sure than usual. The search stops at a charge of +5, though the defect may have more electrons to lose. So a level may be missing where the Fermi level is low. Runs beyond it were made, but some didn't settle or moved atoms too far out for this cell. At a charge of −1 the extra electrons spread widely from each of the search's usual starting structures that settled in PBEsol, whose conduction band lies too low. So four distorted starting structures were relaxed again at a k-point where that band lies 0.28 eV higher. None gave a settled structure with those electrons localised in the gap. A DX centre isn't ruled out."]}, "run_times": ["HSE06 single point, with a search for lower states, in our DFT code, 2 runs (80 atoms): 427 to 482 s each on 8 vCPUs (AMD EPYC).", "HSE06 relaxation, with a search for lower states, in our DFT code, 7 runs (80 atoms): 239 to 2,784 s each on 8 vCPUs (AMD EPYC, Intel Xeon).", "HSE06 band edges of the host in our DFT code (10 atoms): 16 s on 16 vCPUs (AMD EPYC).", "HSE06 relaxation of the host's own cell in our DFT code (10 atoms): 72 s on 8 vCPUs (Intel Xeon).", "HSE06 band edges of the host in our DFT code (10 atoms): 183 s on 8 vCPUs (Intel Xeon).", "DD-RSH-CAM single point, with a search for lower states, in our DFT code, 2 runs (80 atoms): 613 to 701 s each on 8 vCPUs (AMD EPYC).", "DD-RSH-CAM relaxation, with a search for lower states, in our DFT code, 7 runs (80 atoms): 610 to 7,419 s each on 8 vCPUs (AMD EPYC, Intel Xeon).", "DD-RSH-CAM band edges of the host in our DFT code (10 atoms): 32 s on 16 vCPUs (AMD EPYC).", "DD-RSH-CAM relaxation of the host's own cell in our DFT code (10 atoms): 115 s on 8 vCPUs (AMD EPYC).", "DD-RSH-CAM band edges of the host in our DFT code (10 atoms): 120 s on 8 vCPUs (AMD EPYC).", "HSE06 single point of a reference in our DFT code, 2 runs (2 to 4 atoms): 10 to 15 s each on 8 vCPUs (AMD EPYC).", "r²SCAN single point, with a search for lower states, in our DFT code, 5 runs (80 atoms): 45 to 130 s each on 8 vCPUs (AMD EPYC, Intel Xeon).", "r²SCAN single point of a reference in our DFT code, 2 runs (2 to 4 atoms): 4 to 9 s each on 8 vCPUs (AMD EPYC, Intel Xeon).", "G₀W₀ of the host in our DFT code (10 atoms): 7 s on 16 vCPUs (AMD EPYC).", "G₀W₀ of a doped supercell in our DFT code, 3 runs (80 atoms): 73 to 144 s each on 16 vCPUs (Intel Xeon)."]}